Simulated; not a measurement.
{"formula": "Mn2OF3", "space_group": "Pnma", "property": "magnetic ground state among collinear orders", "method": {"name": "r²SCAN+U (U = 1.7 eV on Mn)", "program": "dft", "known_error": "On oxides and halides with a U in our tests, it told rightly whether a magnet has a net moment or is an antiferromagnet in 158 of 184, missed measured ordered moments by 0.3 μB on average, and gave an order to 10 of 11 that really have none. Its competing phases and elements may have used any of our builds. Put on one zero, their energies agreed within 0.13 meV per atom in nine of ten, but about one magnetic run in fifty ended in another state."}, "notes": ["The moments are spins alone, and a site's is that within a sphere whose radius is about 0.4 of its atom's shortest bond.", "A label such as Mn1 counts that element's sites, in the structure's order.", "In our tests on five chlorides and bromides, the gap in r²SCAN with a U was up to 1.5 eV too narrow. We have tested no fluoride, whose gap may be several eV too narrow."], "caution": "Some of these results are doubtful; see the notes after them.", "values": {"magnetic_order": "antiferromagnetic", "kind_of_order_is_decided_in_this_method": true, "net_moment_μB_per_formula_unit": 0.0, "site_moments_μB": {"Mn1": [3.38, -3.38], "Mn2": [4.17, -4.17], "F1": [0.03, -0.03]}, "list_of_orders": [{"order": "the ground state's order (spins opposed in none of the Mn1–Mn1 pairs at 3.03 Å, none of the Mn1–Mn2 pairs at 3.13 Å, all at 3.73 Å, all at 3.88 Å, all of the Mn2–Mn2 pairs at 3.96 Å and all at 5.64 Å)", "energy_meV_per_magnetic_atom": -5.3}, {"order": "spins opposed in none of the Mn1–Mn1 pairs at 3.03 Å, none of the Mn1–Mn2 pairs at 3.13 Å, half at 3.73 Å, half at 3.88 Å, half of the Mn2–Mn2 pairs at 3.96 Å and half at 5.64 Å", "energy_meV_per_magnetic_atom": -2.6}, {"order": "spins opposed in none of the Mn1–Mn1 pairs at 3.03 Å, half of the Mn1–Mn2 pairs at 3.13 Å, none at 3.73 Å, all at 3.88 Å, half of the Mn2–Mn2 pairs at 3.96 Å and half at 5.64 Å", "energy_meV_per_magnetic_atom": -1.6}, {"order": "parallel spins", "energy_meV_per_magnetic_atom": 0}, {"order": "spins opposed in all of the Mn1–Mn1 pairs at 3.03 Å, half of the Mn1–Mn2 pairs at 3.13 Å, half at 3.73 Å, half at 3.88 Å, all of the Mn2–Mn2 pairs at 3.96 Å and all at 5.64 Å", "energy_meV_per_magnetic_atom": 25}]}, "structure": {"cell": {"a": 10.299, "b": 6.07, "c": 5.033}, "sites": [["Mn", "4a", 0, 0, 0], ["Mn", "4c", 0.2347, 0.25, 0.4774], ["O", "4c", 0.4265, 0.25, 0.3424], ["F", "4c", 0.0874, 0.25, 0.7519], ["F", "8d", 0.1623, 0.0104, 0.2145]], "relaxed_in": "r²SCAN+U (U = 1.7 eV on Mn)", "starting_structure": "a calculated one from the Materials Project"}, "ground_state": {"method": "r²SCAN+U", "program": "dft", "energy_above_hull_meV_per_atom": 57}, "notes_on_the_results": {"notes": ["By their coarse meshes of k-points, the list's energies can be several meV off.", "Another structure of this formula, one from the Materials Project in space group Imma, lies 26 meV per atom below the crystal.", "Spins are parallel out to 3.13 Å, and opposed in all of the Mn1–Mn2 pairs at 3.73 Å and in all at 3.88 Å. The spins form alternating (001) layers, 2.5 Å apart.", "This is the lowest state found from 39 collinear starts. The list's distances and energies, per Mn, are from rougher runs with fewer k-points, on the structure relaxed from parallel spins. With the full k-points, and relaxed only where that promised a gain, this state lies 5.3 meV per Mn below parallel spins. Relaxing this order promised next to no gain, so its structure is the one to which the parallel start relaxed. The list leaves out further states, from −0.6 up.", "The electrons with a U may settle in several states, and this is the lowest that a search found in this cell."]}}